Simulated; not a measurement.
{"formula": "GaAl4Sb5", "space_group": "Imm2", "property": "relaxed structure and formation energy", "method": {"name": "r²SCAN+rVV10", "program": "dft", "known_error": "On compounds with a large volume per atom in our tests, it missed measured formation enthalpies by 0.06 eV per atom and volumes by 1.7% on average."}, "notes": ["A learned potential took the relaxation's first steps, and DFT finished it. No distortion of lower symmetry was looked for, except any that an order of spins or orbitals brings, so the crystal may be unstable against one.", "The values with spin–orbit coupling rest on a further run, with no atom moved. All the others leave it out.", "The hull is built from a list of measured and predicted phases of these elements, in the same method. Most of those were relaxed by a learned potential and then loosely by DFT, which in a few left the potential's cell as it was.", "A label such as Al1 counts that element's sites, in the structure's order.", "The formation energy is relative to α-Ga, fcc Al and rhombohedral Sb.", "Our list of phases has no other structure of this formula, so none was compared.", "The relaxed crystal is itself among the listed phases, one from the Materials Project.", "The gap in r²SCAN+rVV10 is typically 20 to 30% too narrow, by our tests.", "With spin–orbit coupling a gap in r²SCAN+rVV10 is usually too narrow, so it needn't be nearer the real one than the gap without."], "values": {"formation_energy_eV_per_atom": -0.229, "energy_above_hull_meV_per_atom": 2, "cohesive_energy_eV_per_atom": 3.43, "band_gap_eV": 1.27, "gap_is_direct": false, "least_direct_gap_eV": 1.52, "density_g_per_cm3": 4.5, "volume_Å3_per_atom": 29.04, "magnetic_order": "none", "formation_energy_with_spin_orbit_eV_per_atom": -0.228, "band_gap_with_spin_orbit_eV": 1.06, "least_direct_gap_with_spin_orbit_eV": 1.32, "dimensions_of_bonding": 3, "is_polar": true, "nearest_neighbours_Å": {"Ga–Sb": 2.65, "Al–Sb": 2.66}, "neighbours": {"Ga": "4 Sb at 2.65 Å [tetrahedron]", "Al1": "4 Sb (2 at 2.66 and 2 at 2.67 Å) [tetrahedron]", "Al2": "4 Sb (3 at 2.66 and 1 at 2.67 Å) [tetrahedron]", "Sb1": "2 Ga at 2.65 Å and 2 Al at 2.66 Å", "Sb2": "1 Ga at 2.65 Å and 3 Al (2 at 2.66 and 1 at 2.67 Å)", "Sb3": "4 Al (2 at 2.66 and 2 at 2.67 Å) [tetrahedron]"}, "lowest_mixture_of_other_formulas": [{"formula": "AlSb", "space_group": "F-43m", "share_of_atoms": 0.8, "formation_energy_eV_per_atom": -0.238, "structure_is_from": "the Materials Project"}, {"formula": "GaSb", "space_group": "F-43m", "share_of_atoms": 0.2, "formation_energy_eV_per_atom": -0.206, "structure_is_from": "the Materials Project"}], "energy_above_that_mixture_meV_per_atom": 2}, "measured": ["Measured on Al0.8Ga0.2Sb (alloy, F-43m): band gap 1.49 eV (300 K, cast ingot, p-type 8.6e17 to 2.8e18 cm-3, optical)."], "structure": {"cell": {"a": 4.352, "b": 21.729, "c": 6.143}, "sites": [["Ga", "2a", 0, 0, 0], ["Al", "4d", 0, 0.1996, 0.0008], ["Al", "4d", 0, 0.4004, 0.0003], ["Sb", "2b", 0, 0.5, 0.7474], ["Sb", "4d", 0, 0.0994, 0.7504], ["Sb", "4d", 0, 0.3, 0.7509]], "relaxed_in": "r²SCAN+rVV10", "before_relaxation": {"source": "a calculated one from the Materials Project", "space_group": "Imm2", "cell": {"a": 4.41, "b": 22.024, "c": 6.225}, "sites": [["Ga", "2a", 0, 0, 0], ["Al", "4d", 0, 0.2, 0], ["Al", "4d", 0, 0.4, 0], ["Sb", "2b", 0, 0.5, 0.75], ["Sb", "4d", 0, 0.1, 0.75], ["Sb", "4d", 0, 0.3, 0.75]]}}, "notes_on_the_results": {"notes": ["No moments survive from a start with parallel spins.", "The band gap is indirect, from Γ to a point near k = (0, 0, 0.4). The least direct gap lies at a point near k = (0, 1, 0.05). Here k is in the reciprocal axes of the conventional cell."]}, "run_times": {"relaxation_and_ground_state": ["The learned potential PET-MAD, first guess at the structure, which DFT may not use (10 atoms): 22 s on 4 vCPUs (Intel Xeon).", "r²SCAN+rVV10 single point, 3 runs (10 atoms): from 18 s (25 k-points) to 54 s (36 k-points, spin-polarised) on 4 vCPUs (Intel Xeon 6975P-C), summing to 1.8 min.", "r²SCAN+rVV10 relaxation (10 atoms, 36 k-points, 5 steps): 66 s on 4 vCPUs (AMD EPYC 9R45).", "r²SCAN+rVV10 single point with band energies, 4 runs (10 atoms, 36 k-points): from 22 s (bands at 10 k-points) to 34 s (bands at 62 k-points) on 4 vCPUs, summing to 1.7 min.", "r²SCAN+rVV10+SOC single point with band energies (10 atoms, 25 k-points, bands at 12 k-points): 4 s on one H100 GPU.", "r²SCAN+rVV10+SOC single point with band energies (10 atoms, 25 k-points, with a search for the band edges): 2.9 min on 16 vCPUs (AMD EPYC).", "Together these used 66 vCPU-minutes and 4 s of an H100."]}}